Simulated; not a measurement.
{"formula": "BaAg3Sn2", "space_group": "C2/m", "property": "orbital make-up of the electronic states", "method": {"name": "r²SCAN, with Löwdin's projections of the states", "program": "our DFT code", "known_error": "In our tests on 61 crystals, our DFT code and VASP agreed within 0.05 eV on a centre and 1 point on a share nine times in ten, but another choice of orbitals often changes a share by 10 to 60% of itself, and typically moves a centre by 0.1 eV, or by 0.3 for an early metal's d and 0.7 for a metal's p."}, "notes": ["Our DFT code projects the states on free atoms' orbitals, made orthogonal by Löwdin's method, and our own script averages over energy, so counts and shares are approximate.", "A shell's centre is the mean energy of the middle 80% of its filled states, over all its element's atoms, and its marks are the means around their 10% and 90% points. Its count includes its share of the bonds, so a formally empty shell has one too.", "Energies are from the Fermi level, and states are counted down to −12 eV, or −17 for Ba 5p, Sn 5s and Sn 5p. A shell may have gaps between its marks, so its centre is a mean and needn't be a level. Weight in a distant band can pull a mark far out, and the centre too.", "Densities of states are of both spins, and are converged to about 5%, except beside narrow peaks and in dips. Those at the Fermi level are averaged over about 0.1 eV, so beside a steep edge they take in its tail.", "The rest of the states lies in shells that aren't named, such as most elements' outer s, or in no orbital, as between the atoms. Most metals' empty p shells aren't projected on, so their neighbours' counts and shares take in part of that weight.", "The empty d shell of Ba is projected on for the shares, and not for the counts.", "The d shell of Ba is wide enough to take in part of the neighbours' states, so its weight at the Fermi level can be too high.", "These states are calculated without spin–orbit coupling, which would split Ba 5p and Sn 5p."], "structure": {"cell": {"a": 17.894, "b": 4.727, "c": 8.124, "beta": 115.11}, "sites": [["Ba", "4i", 0.1508, 0, 0.0793], ["Ag", "4i", 0.0257, 0, 0.3623], ["Ag", "4i", 0.3079, 0, 0.5404], ["Ag", "4i", 0.4109, 0, 0.3497], ["Sn", "4i", 0.1836, 0, 0.665], ["Sn", "4i", 0.4761, 0, 0.8074]], "relaxed_in": "r²SCAN", "starting_structure": "a calculated one from the Alexandria database"}, "values": {"filled_shells": {"Ba 5p": {"electrons_per_atom": 6.0, "centre_eV": -13.81, "lower_mark_eV": -13.9, "upper_mark_eV": -13.7}, "Ag 4d": {"electrons_per_atom": 9.8, "centre_eV": -4.88, "lower_mark_eV": -5.7, "upper_mark_eV": -4.0}, "Sn 5s": {"electrons_per_atom": 1.6, "centre_eV": -7.32, "lower_mark_eV": -8.9, "upper_mark_eV": -2.6}, "Sn 5p": {"electrons_per_atom": 3.4, "centre_eV": -2.26, "lower_mark_eV": -5.7, "upper_mark_eV": -0.3}}, "states_at_the_fermi_level_per_eV_per_atom": 0.5, "mean_states_per_eV_per_atom_in_ranges_from_the_fermi_level": {"−1.5 to 0 eV": 0.48, "−0.3 to 0 eV": 0.48, "0 to 0.3 eV": 0.44, "0 to 1.5 eV": 0.28}, "shares_at_the_fermi_level_percent": {"Sn 5p": 58, "Ba 5d": 21, "Ag 4d": 8, "Sn 5s": 2, "the rest": 11}, "states_at_the_fermi_level_per_eV_per_atom_of_its_element": {"Ba 5d": 0.61, "Ag 4d": 0.084, "Sn 5s": 0.03, "Sn 5p": 0.86}}, "ground_state": {"method": "r²SCAN", "program": "our DFT code", "energy_above_hull_meV_per_atom": 62, "magnetic_order": "none"}, "notes_on_the_results": {"notes": ["Within 1.5 eV of the Fermi level the density of states, per eV and atom and averaged over about 0.1 eV, is highest (0.54) at −1.45 eV. Within 1.5 eV of the Fermi level it is lowest (0.17) at +0.95 eV."]}, "run_times": {"this_property": ["Our DFT code, r²SCAN single point with density of states, 2 runs (12 atoms, 320 k-points, 2,025-point k-mesh for the density of states): 99 s to 2.6 min each on 16 vCPUs.", "Of these, the runs added for the analysis of the shells (methods run: r²SCAN) used 41 vCPU-minutes.", "Of these, the runs added for the analysis of the Fermi level (methods run: r²SCAN) used 26 vCPU-minutes.", "A calculation may also rest on runs that weren't added for it."]}}